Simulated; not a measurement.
{"material": "amorphous SiO₂/largely crystalline HfO₂ with an oxide layer of 75% Po and 25% In", "family": "dipole layers between amorphous silica and largely crystalline hafnia", "design": {"dopant": "Po", "codopant": "In", "share": 25}, "added_cations_1e14_per_cm2": {"In": 1.81, "Po": 5.44}, "method": "Learned potentials made this structure. NEP89 quenched the two films, and PET-MAD relaxed them, and then, with every mass set to 25 u, melted the middle of the stack at 5000 K, held it at 3200 K for 4.5 ps, cooled it to 1400 K in 9 ps and then to 100 K, and relaxed it. r²SCAN at 500 eV (PAW, Γ point, dipole correction) then relaxed it for up to 12 steps, towards 0.12 eV/Å. Atoms tagged 0 stayed where the potentials put them, and those tagged 2 moved as one body. The undoped stacks' and crystalline oxides' values were calculated beforehand in the DFT code, with the same PAW files. A threshold shift is the vacuum step of a blank, which is the same stack with a layer of HfO₂, less this stack's.", "check_against_measurements": "This method missed its check: for six elements, differences between mean shifts were 0.32 V off, where 0.25 was allowed and predicting no change gives 0.44. That supports a large change's direction, and not its size. The other quantities are unchecked. No measured shift was compared for In. No measured shift was compared for Po.", "limits": "There is no silicon channel, gate metal or fixed charge, and the layer was put at the interface by hand. The potentials have no explicit long-range electrostatics. PET-MAD's energies favour large dipoles more than r²SCAN's do, so it probably exaggerates differences between layers. The slab's free faces can set its gap. The melt's height is fixed by an assumed volume for each oxide, which the added thickness mostly repeats.", "note": "This is one small glass. Its step scatters from glass to glass by 0.6 to 1.2 V, depending on the layer, so only the mean of many is a prediction. A state's shares are as the DFT code divides it among the atoms, and another division would give other shares.", "zero_of_the_shifts": "The blank only adds HfO₂ to HfO₂, which should shift nothing, yet its vacuum step lies 0.26 ± 0.05 V from that of the stack with no layer, for an unknown cause. So the zero of these shifts is unsure by about that much, and those from the blank were mostly more negative than the measured ones.", "threshold_shift_of_all_cells_V": {"mean": -0.716, "standard_error": 0.068, "cells": 125, "mean_from_the_stack_with_no_layer": -0.455}, "r2SCAN": {"vacuum_step_hafnia_less_silica_eV": -1.208, "slab_gap_eV": 3.345, "highest_filled_state_shares": {"O": 0.87, "Si": 0.01, "Hf": 0.01, "In": 0.0, "Po": 0.11}, "lowest_empty_state_shares": {"O": 0.49, "Si": 0.02, "Hf": 0.01, "In": 0.0, "Po": 0.48}, "threshold_shift_V": 0.441, "largest_force_left_eV_per_angstrom": 0.163, "dopants": {"In": {"effective_coordination_number": 4.82, "oxygen_bond_angstrom": 2.107, "share_of_its_oxygens_on_Si": 0.5, "share_of_its_oxygens_on_Hf": 0.5}, "Po": {"effective_coordination_number": 4.22, "oxygen_bond_angstrom": 2.123, "share_of_its_oxygens_on_Si": 0.45, "share_of_its_oxygens_on_Hf": 0.45}}, "Si_O_Si_bridges": 40, "oxygens_on_one_Si": 16, "O_O_bonds": 0}, "structure_from_the_learned_potentials": {"cell_angstrom": [10.5, 10.5, 30.0], "elements": "O Si Si O O Si Si O O Si O O O O O O Si Si O O O O O Si O O O O O Si O O Si Si Si O O O O O Si O Si O O Si O Si O O O O O O Si Si Si O Si O Si O O O O O Si Si Si O O O O O Hf O O O O O Hf O Hf O Hf O O O O Hf O O O O O Hf O Hf Hf O Hf O O Hf Hf O O O O Hf O O Hf O O Hf Hf O Hf Hf O Hf Hf O O O Hf O O O O Hf O Hf O O Hf Hf O O O O O O O O O O In O O O Po O Po O Po O In O Po Po Po O O O O", "tags": "10001001011011011111001100001111101001110010110010011001110010110010011122221221212122121122222112222121121211221221121211111121211221122211111111111111111111111111111", "positions_angstrom": [[1.326, 2.9, 11.05], [0.858, 0.258, 6.883], [0.683, 7.931, 6.535], [0.767, 7.976, 8.165], [7.717, 4.94, 17.126], [5.648, 7.048, 6.79], [1.409, 3.101, 6.948], [4.568, 5.717, 13.594], [6.904, 7.275, 5.738], [4.056, 0.452, 11.184], [0.128, 9.105, 12.639], [8.52, 2.298, 8.411], [3.043, 0.459, 12.428], [1.176, 5.411, 10.269], [2.857, 6.079, 8.255], [4.184, 9.528, 10.401], [3.866, 5.433, 15.101], [4.038, 0.107, 15.959], [8.558, 7.87, 11.511], [1.873, 8.634, 10.443], [10.346, 3.455, 6.69], [1.143, 9.414, 6.001], [3.499, 1.553, 10.107], [9.429, 9.241, 11.6], [4.306, 6.373, 6.134], [8.108, 4.556, 7.189], [7.948, 8.412, 7.822], [8.141, 2.042, 5.938], [8.264, 10.319, 12.075], [8.157, 3.025, 9.828], [0.423, 4.6, 17.028], [3.82, 8.09, 12.53], [5.14, 7.16, 12.925], [8.178, 8.204, 6.201], [7.178, 0.999, 12.055], [1.36, 10.481, 8.406], [1.685, 6.778, 6.007], [5.588, 0.775, 11.672], [6.701, 8.851, 9.836], [2.446, 6.149, 15.314], [8.206, 0.493, 6.491], [6.148, 6.028, 7.938], [0.354, 4.234, 11.089], [6.993, 0.261, 7.586], [1.069, 1.304, 17.202], [3.362, 8.24, 10.947], [1.627, 2.932, 8.535], [8.802, 3.104, 7.014], [10.032, 9.556, 10.085], [5.395, 8.51, 7.519], [6.852, 3.969, 9.44], [9.453, 3.892, 10.308], [3.594, 6.713, 10.501], [9.749, 0.4, 7.005], [2.838, 5.842, 6.661], [2.494, 2.799, 9.919], [7.295, 7.469, 10.587], [6.091, 6.944, 11.594], [6.639, 9.308, 8.254], [1.596, 1.596, 6.315], [0.151, 0.218, 16.378], [2.412, 4.269, 6.375], [6.016, 7.804, 14.114], [7.729, 2.001, 10.935], [9.667, 7.594, 6.012], [8.064, 9.692, 5.496], [2.723, 5.579, 9.77], [0.899, 9.18, 9.256], [7.376, 5.182, 8.506], [7.913, 6.297, 9.606], [0.898, 7.099, 18.597], [3.429, 4.135, 10.003], [4.618, 6.638, 22.692], [4.288, 8.388, 24.503], [3.139, 10.138, 24.077], [7.097, 4.888, 24.457], [7.99, 9.497, 18.526], [9.541, 8.391, 24.5], [7.139, 10.142, 22.498], [0.301, 9.096, 16.835], [0.476, 1.388, 22.971], [5.486, 10.148, 19.197], [5.732, 4.887, 22.979], [8.515, 1.244, 20.278], [3.142, 3.138, 24.075], [1.844, 4.894, 24.453], [3.29, 8.41, 20.736], [7.145, 6.632, 22.496], [3.297, 3.646, 18.412], [7.143, 10.157, 20.392], [4.615, 3.138, 22.684], [4.614, 10.141, 22.693], [9.867, 6.642, 22.688], [1.843, 1.388, 24.443], [9.54, 4.894, 24.504], [4.691, 8.326, 19.279], [7.37, 7.771, 16.724], [8.395, 6.638, 24.08], [5.73, 1.39, 22.982], [9.538, 1.384, 24.499], [8.394, 3.139, 24.086], [3.625, 1.395, 16.871], [1.89, 3.142, 22.491], [2.238, 3.134, 20.346], [4.736, 4.999, 19.19], [7.146, 3.139, 22.499], [4.861, 0.753, 14.691], [9.866, 3.142, 22.695], [0.861, 3.11, 18.905], [10.096, 1.501, 19.024], [9.86, 10.138, 22.682], [7.099, 8.388, 24.449], [9.936, 4.869, 18.888], [1.89, 10.135, 22.49], [1.894, 6.638, 22.491], [7.344, 3.078, 20.336], [7.434, 6.582, 20.402], [4.284, 1.393, 24.503], [1.985, 3.084, 16.86], [3.142, 6.637, 24.078], [0.38, 10.148, 19.203], [2.053, 10.125, 20.34], [2.082, 6.678, 20.361], [2.888, 9.348, 18.449], [5.912, 3.33, 18.919], [9.26, 0.702, 17.108], [0.481, 4.892, 22.976], [6.231, 3.567, 15.354], [1.847, 8.39, 24.448], [0.713, 8.288, 20.834], [8.916, 6.623, 18.909], [8.394, 10.138, 24.079], [7.096, 1.392, 24.458], [9.782, 8.428, 19.192], [5.993, 8.342, 20.888], [4.287, 4.884, 24.498], [0.48, 8.392, 22.972], [5.728, 8.39, 22.979], [0.719, 5.052, 20.585], [3.206, 1.348, 20.02], [5.991, 4.917, 20.869], [6.072, 1.449, 20.9], [3.43, 6.676, 18.716], [6.609, 1.33, 17.302], [8.813, 3.132, 18.641], [3.313, 4.92, 20.65], [5.09, 9.554, 16.663], [1.158, 3.215, 14.972], [4.837, 1.558, 18.593], [0.804, 1.473, 20.852], [7.068, 1.758, 13.496], [8.493, 4.78, 20.511], [2.112, 7.999, 17.043], [4.962, 6.0, 16.213], [0.262, 4.953, 14.669], [3.66, 3.816, 15.333], [5.167, 2.604, 13.946], [8.851, 4.215, 14.708], [1.573, 10.171, 13.576], [5.952, 6.676, 18.988], [6.895, 6.325, 15.495], [8.021, 3.119, 16.323], [7.247, 9.985, 16.622], [8.494, 8.435, 20.71], [0.112, 4.69, 12.593], [2.74, 9.755, 15.42], [0.15, 0.416, 14.815]]}, "structure_after_r2SCAN": {"cell_angstrom": [10.5, 10.5, 30.0], "elements": "O Si Si O O Si Si O O Si O O O O O O Si Si O O O O O Si O O O O O Si O O Si Si Si O O O O O Si O Si O O Si O Si O O O O O O Si Si Si O Si O Si O O O O O Si Si Si O O O O O Hf O O O O O Hf O Hf O Hf O O O O Hf O O O O O Hf O Hf Hf O Hf O O Hf Hf O O O O Hf O O Hf O O Hf Hf O Hf Hf O Hf Hf O O O Hf O O O O Hf O Hf O O Hf Hf O O O O O O O O O O In O O O Po O Po O Po O In O Po Po Po O O O O", "tags": "10001001011011011111001100001111101001110010110010011001110010110010011122221221212122121122222112222121121211221221121211111121211221122211111111111111111111111111111", "positions_angstrom": [[1.349, 2.966, 11.041], [0.858, 0.258, 6.883], [0.683, 7.931, 6.535], [0.767, 7.976, 8.165], [7.63, 5.418, 16.957], [5.648, 7.048, 6.79], [1.409, 3.101, 6.948], [4.671, 5.945, 13.583], [6.904, 7.275, 5.738], [4.142, 0.52, 11.081], [0.158, 9.114, 12.657], [8.52, 2.298, 8.411], [3.177, 0.583, 12.358], [1.219, 5.478, 10.259], [2.857, 6.079, 8.255], [4.218, 9.58, 10.316], [4.008, 5.688, 15.089], [4.059, 0.355, 15.888], [8.601, 7.888, 11.494], [1.886, 8.683, 10.44], [10.346, 3.455, 6.69], [1.143, 9.414, 6.001], [3.534, 1.604, 10.024], [9.46, 9.261, 11.604], [4.306, 6.373, 6.134], [8.108, 4.556, 7.189], [7.948, 8.412, 7.822], [8.141, 2.042, 5.938], [8.296, 10.334, 12.09], [8.198, 3.061, 9.805], [0.482, 5.175, 16.709], [3.765, 8.22, 12.472], [5.138, 7.396, 12.905], [8.178, 8.204, 6.201], [7.243, 1.042, 12.012], [1.36, 10.481, 8.406], [1.685, 6.778, 6.007], [5.679, 0.848, 11.537], [6.735, 8.898, 9.838], [2.635, 6.499, 15.293], [8.206, 0.493, 6.491], [6.148, 6.028, 7.938], [0.357, 4.296, 11.022], [6.993, 0.261, 7.586], [0.994, 1.782, 16.938], [3.385, 8.306, 10.88], [1.627, 2.932, 8.535], [8.802, 3.104, 7.014], [10.046, 9.579, 10.092], [5.395, 8.51, 7.519], [6.852, 3.969, 9.44], [9.498, 3.967, 10.168], [3.637, 6.773, 10.472], [9.749, 0.4, 7.005], [2.838, 5.842, 6.661], [2.509, 2.841, 9.901], [7.316, 7.512, 10.581], [6.105, 7.081, 11.613], [6.639, 9.308, 8.254], [1.596, 1.596, 6.315], [0.164, 0.608, 16.118], [2.412, 4.269, 6.375], [5.909, 8.176, 14.067], [7.885, 2.05, 10.958], [9.667, 7.594, 6.012], [8.064, 9.692, 5.496], [2.761, 5.619, 9.771], [0.899, 9.18, 9.256], [7.376, 5.182, 8.506], [7.886, 6.308, 9.62], [0.974, 7.463, 18.382], [3.452, 4.172, 10.0], [4.789, 7.253, 22.34], [4.459, 9.003, 24.151], [3.31, 10.753, 23.725], [7.268, 5.503, 24.104], [7.982, 9.972, 18.21], [9.712, 9.006, 24.148], [7.31, 10.757, 22.145], [0.295, 9.535, 16.685], [0.647, 2.003, 22.618], [5.542, 10.812, 18.967], [5.903, 5.503, 22.626], [8.616, 1.827, 19.901], [3.313, 3.753, 23.722], [2.015, 5.509, 24.101], [3.463, 8.985, 20.351], [7.316, 7.247, 22.143], [3.502, 4.123, 18.06], [7.253, 10.764, 20.065], [4.786, 3.753, 22.332], [4.785, 10.756, 22.34], [10.038, 7.257, 22.335], [2.014, 2.003, 24.091], [9.711, 5.509, 24.151], [4.846, 8.967, 18.823], [7.811, 8.249, 16.193], [8.566, 7.254, 23.728], [5.901, 2.006, 22.63], [9.709, 1.999, 24.146], [8.565, 3.754, 23.733], [3.592, 1.705, 16.676], [2.061, 3.757, 22.138], [2.419, 3.76, 20.023], [4.954, 5.596, 18.663], [7.317, 3.754, 22.147], [4.987, 0.946, 14.663], [10.037, 3.758, 22.343], [1.06, 3.706, 18.552], [10.277, 2.097, 18.779], [10.031, 10.754, 22.33], [7.27, 9.003, 24.097], [10.134, 5.515, 18.624], [2.061, 10.751, 22.138], [2.065, 7.253, 22.138], [7.495, 3.702, 20.006], [7.548, 7.209, 20.042], [4.456, 2.008, 24.15], [2.077, 3.494, 16.594], [3.313, 7.252, 23.726], [0.447, 10.733, 18.959], [2.2, 10.664, 19.996], [2.294, 7.254, 20.058], [2.887, 9.829, 18.089], [6.102, 3.9, 18.542], [9.203, 1.113, 16.667], [0.652, 5.508, 22.624], [6.356, 3.919, 15.002], [2.018, 9.006, 24.095], [0.893, 8.864, 20.479], [9.0, 7.204, 18.554], [8.564, 10.753, 23.727], [7.267, 2.008, 24.106], [9.933, 8.966, 18.863], [6.144, 8.927, 20.503], [4.458, 5.499, 24.145], [0.651, 9.007, 22.62], [5.899, 9.005, 22.626], [0.922, 5.581, 20.322], [3.297, 1.921, 19.717], [6.162, 5.54, 20.446], [6.216, 2.097, 20.562], [3.543, 7.284, 18.271], [6.653, 1.858, 16.936], [9.003, 3.716, 18.314], [3.521, 5.54, 20.183], [5.11, 9.816, 16.66], [1.159, 3.609, 14.78], [4.924, 2.186, 18.293], [0.913, 2.133, 20.51], [7.105, 1.831, 13.434], [8.682, 5.387, 20.177], [2.174, 8.324, 16.797], [5.108, 6.188, 16.227], [0.344, 5.381, 14.449], [3.712, 4.082, 15.221], [5.272, 2.755, 13.84], [8.894, 4.914, 14.665], [1.666, 10.271, 13.396], [6.098, 7.326, 18.572], [7.031, 6.7, 15.306], [8.068, 3.604, 16.192], [7.328, 10.462, 16.331], [8.657, 9.044, 20.369], [-0.01, 4.771, 12.48], [2.841, 9.962, 15.243], [0.34, 0.744, 14.554]]}, "run_times": ["melt and quench of 2 cells with the learned potential PET-MAD, 64 runs (167 atoms): 2,156 to 4,934 s each on 4 vCPUs (AMD EPYC, Intel Xeon).", "r²SCAN relaxation, 125 runs (167 atoms): 555 to 2,486 s each on 16 vCPUs (AMD EPYC, Intel Xeon).", "HSE06 single point, 4 runs (167 atoms): 668 to 1,699 s each on 16 vCPUs (AMD EPYC, Intel Xeon)."]}